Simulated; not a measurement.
{"formula": "V5W4Pd", "space_group": "P4/mmm", "property": "optical response and colour of a metal", "method": {"name": "r²SCAN", "program": "dft", "known_error": "In our tests on 21 metals, its reflectance near 633 nm missed the measured one by 4 percentage points in the median, but by 19 to 28 in copper, TiN and AuAl₂, and in an earlier test by 38 in VN."}, "notes": ["The spectrum is that of independent particles, without local fields or spin–orbit coupling. The free electrons' damping isn't calculated, but taken as 0.1 eV. The transitions between bands are smeared by 0.1 eV, and their lifetimes, which would smooth peaks and dips, are left out.", "A reflectance is a flat surface's at normal incidence, and the colour is that of its mirror reflection in daylight. They and ε are means over polarisations. The film is free-standing and has that mean ε, and the sunlight is AM1.5G. The sphere is far smaller than the wavelength, and a value for a range is a mean over photon energy.", "These are the figures of the magnetic order that is given, and can change much with that order. The plasma energy and colour can be far off if the moments are false.", "The lowest plasmon is taken as the first energy at which ε₁ rises through zero with an ε₂ under 2, or under 5 if that zero is sharp. The strongest peak of energy loss can lie far higher. Over 8 eV ε₁ often grazes zero, so the plasmon can be many eV wide, and another zero could have counted. Its energy hasn't been tested against measurement.", "The remaining notes are on the crystal's structure and ground state.", "r²SCAN can give a metal moments that are too large, or that the real one lacks, and can choose the wrong order."], "caution": "The crystal's structure or ground state is in some doubt; see the notes after the results.", "structure": {"cell": {"a": 3.074, "c": 15.307}, "sites": [["V", "1a", 0, 0, 0], ["V", "2g", 0, 0, 0.2006], ["V", "2g", 0, 0, 0.3955], ["W", "2h", 0.5, 0.5, 0.0997], ["W", "2h", 0.5, 0.5, 0.3007], ["Pd", "1d", 0.5, 0.5, 0.5]], "relaxed_in": "r²SCAN", "starting_structure": "a calculated one from the Alexandria database"}, "values": {"unscreened_plasma_energy_of_free_electrons_eV": 4.62, "least_unscreened_plasma_energy_over_polarisations_eV": 3.53, "polarisation_of_plasmon_and_onset": "across c", "lowest_plasmon_eV": 23.31, "interband_onset_eV": null, "reflectance_percent": {"450 nm": 54, "550 nm": 56, "633 nm": 63, "650 nm": 64}, "permittivity_at_633_nm": {"ε1": -7.1, "ε2": 24}, "interband_ε2": {"0.5 eV": 119, "0.75 eV": 80, "1 eV": 63, "1.25 eV": 46, "1.5 eV": 34, "2 eV": 23, "3 eV": 21, "5 eV": 18}, "plasmonic_quality_−ε1/ε2_at_633_nm": 0.29, "colour_CIELAB": {"L*": 80, "a*": 3, "b*": 3, "C*": 4}, "sunlight_absorbed_by_an_opaque_piece_percent": 35, "daylight_through_a_10_nm_film_percent": 20, "width_of_hyperbolic_range_eV": 0.0, "absorption_of_a_small_sphere_in_water_um2_per_um3": {"400 to 700 nm": 12, "700 to 1350 nm": 3.4}, "mean_interband_ε2_from_800_to_2500_nm": 64}, "ground_state": {"method": "r²SCAN", "program": "dft", "energy_above_hull_meV_per_atom": 44, "magnetic_order": "ferromagnetic", "kind_of_order_is_decided_in_this_method": false}, "notes_on_the_results": {"notes": ["The free electrons' plasma energy is 4.62 eV (5.1 across c and 3.5 along c). The plasmon is given for light polarised across c, where the crystal conducts best. That polarisation's ε₁ first rises through zero at 2.34 eV, but with an ε₂ of 21 that is too damped to count as a plasmon. The lowest zero that is sharp, or has little loss, is the plasmon at 23.31 eV.", "For light polarised across c, the ε₂ of the transitions between bands is already over 1 at 0.3 eV, the lowest energy that is looked at, so no onset is given. A clear window, in which it stays under 1 just above the plasmon, is looked for only where the plasmon lies under 5 eV.", "The absorption of a small sphere of it in water has no strong, clear peak between 0.5 and 5 eV, but rises to 29 μm² per μm³ by 5 eV. The sphere's plasmon needs ε₁ near −3.5 and a small ε₂.", "From 3.09 eV to 3.71 eV, ε₁ is negative for one polarisation and positive for another, and that is the widest of several such stretches. But to count as hyperbolic it has to be larger in size than ε₂ in both, and no such range is 0.05 eV wide. Within that stretch it comes nearest at 3.40 eV, where ε is −1.5 + 20i across c and 1.6 + 19i along c.", "The remaining notes are on the crystal's structure and ground state.", "The magnetic order is undecided, since the lowest states are too close to rank with confidence."]}, "run_times": {"this_property": ["r²SCAN single point with independent-particle optics (10 atoms, 676 k-points, 338-point k-mesh for the optics, 167 bands, k·p interpolation between the k-points, spin-polarised): 65 s on 16 vCPUs (AMD EPYC)."]}}